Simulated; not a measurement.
{"formula": "GeSi", "crystal": "ordered SiGe", "space_group": "F-43m", "property": "how much a point defect lowers the lattice thermal conductivity", "of": {"defect": "Na on Ge's site", "site": "4a (0, 0, 0)", "charge": -2, "unpaired_electrons": 1, "masses_amu": {"Na": 23.0, "Ge": 72.6}, "1e20_per_cm3_as_percent_of_the_atoms": 0.21}, "method": {"programs": "VASP 6.6.1, with our own scripts for the relaxations and force constants", "steps": ["The defect's spin and starting structure were taken from a separate search of ours in VASP, among several structures. By that search's energies in r²SCAN, set against HSE06's band edges, this is its stable charge for Fermi levels from 0.78 to 1.09 eV above the valence-band top, in a gap of 1.09 eV.", "The aim was to relax it in r²SCAN in supercells of 64 and 216 sites, and in HSE06 and PBEsol in 64, in a uniform background charge, and to take its force constants from moving the nearby atoms by ±0.02 Å, for its scattering of phonons. The runs have a cutoff of 420 eV and one k-point, away from Γ, but for r²SCAN's relaxation in the small supercell, which has 4 symmetric ones."], "sites_in_the_supercells": {"small": 64, "large": 216}}, "no_result": "Relaxed in r²SCAN, in the small supercell with 4 symmetric k-points, its highest filled level reaches the lowest empty one of that spin. Its vibrations would then mix those levels, which force constants don't describe.", "structure": {"host": {"cell_in_Å": {"r²SCAN": {"a": 5.553}, "HSE06": {"a": 5.546}, "PBEsol": {"a": 5.56}}, "sites_in_r²SCAN": [["Ge", "4a", 0.0, 0.0, 0.0], ["Si", "4c", 0.25, 0.25, 0.25]], "starting_structure": "a calculated one from the Materials Project"}}, "notes": ["VASP prints its BRMIX warning once in a charged cell's first, rough run, since that starts from neutral atoms' density. That one is harmless."], "run_times": ["r²SCAN relaxation in VASP, 2 runs (64 atoms): 191 to 1,528 s each on 32 vCPUs (AMD EPYC)."]}